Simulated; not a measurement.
{"material": "amorphous SiO₂/largely crystalline HfO₂ with an oxide layer of 50% Ga and 50% Zr", "family": "dipole layers between amorphous silica and largely crystalline hafnia", "design": {"dopant": "Zr", "codopant": "Ga", "share": 50}, "added_cations_1e14_per_cm2": {"Ga": 3.63, "Zr": 3.63}, "method": "Learned potentials made this structure. NEP89 quenched the two films, and PET-MAD relaxed them, and then, with every mass set to 25 u, melted the middle of the stack at 5000 K, held it at 3200 K for 4.5 ps, cooled it to 1400 K in 9 ps and then to 100 K, and relaxed it. r²SCAN at 500 eV (PAW, Γ point, dipole correction) then relaxed it for up to 12 steps, towards 0.12 eV/Å. Atoms tagged 0 stayed where the potentials put them, and those tagged 2 moved as one body. The undoped stacks' and crystalline oxides' values were calculated beforehand in the DFT code, with the same PAW files. A threshold shift is the vacuum step of a blank, which is the same stack with a layer of HfO₂, less this stack's.", "check_against_measurements": "This method missed its check: for six elements, differences between mean shifts were 0.32 V off, where 0.25 was allowed and predicting no change gives 0.44. That supports a large change's direction, and not its size. The other quantities are unchecked. No measured shift was compared for Ga. No measured shift was compared for Zr.", "limits": "There is no silicon channel, gate metal or fixed charge, and the layer was put at the interface by hand. The potentials have no explicit long-range electrostatics. PET-MAD's energies favour large dipoles more than r²SCAN's do, so it probably exaggerates differences between layers. The slab's free faces can set its gap. The melt's height is fixed by an assumed volume for each oxide, which the added thickness mostly repeats.", "note": "This is one small glass. Its step scatters from glass to glass by 0.6 to 1.2 V, depending on the layer, so only the mean of many is a prediction. A state's shares are as the DFT code divides it among the atoms, and another division would give other shares.", "zero_of_the_shifts": "The blank only adds HfO₂ to HfO₂, which should shift nothing, yet its vacuum step lies 0.26 ± 0.05 V from that of the stack with no layer, for an unknown cause. So the zero of these shifts is unsure by about that much, and those from the blank were mostly more negative than the measured ones.", "threshold_shift_of_all_cells_V": {"mean": 0.006, "standard_error": 0.062, "cells": 125, "mean_from_the_stack_with_no_layer": 0.278}, "r2SCAN": {"vacuum_step_hafnia_less_silica_eV": -1.6, "slab_gap_eV": 4.312, "highest_filled_state_shares": {"O": 0.95, "Si": 0.0, "Hf": 0.05, "Zr": 0.0, "Ga": 0.0}, "lowest_empty_state_shares": {"O": 0.39, "Si": 0.01, "Hf": 0.28, "Zr": 0.32, "Ga": 0.01}, "threshold_shift_V": -0.09, "largest_force_left_eV_per_angstrom": 0.1, "dopants": {"Ga": {"effective_coordination_number": 4.13, "oxygen_bond_angstrom": 1.867, "share_of_its_oxygens_on_Si": 0.69, "share_of_its_oxygens_on_Hf": 0.25}, "Zr": {"effective_coordination_number": 5.14, "oxygen_bond_angstrom": 2.069, "share_of_its_oxygens_on_Si": 0.29, "share_of_its_oxygens_on_Hf": 0.53}}, "Si_O_Si_bridges": 41, "oxygens_on_one_Si": 14, "O_O_bonds": 0}, "structure_from_the_learned_potentials": {"cell_angstrom": [10.5, 10.5, 29.0], "elements": "O O O O O O O O O Si O O Si Si O Si Si Si O O O O O O O Si O O O O O Si O O O O O O O O O O Si Si Si O Si O O O Si O O O Si Si O O Si Si Si O Si O Si Si O O Si O Si Si O Hf O O O O O O O Hf Hf O O O Hf Hf O Hf O O O Hf Hf O Hf O O O Hf O O O O O O Hf O O O O Hf O O Hf O Hf Hf O O O O Hf O Hf O O O O O Hf O Hf Hf O Hf Hf O Hf O Hf O O Zr O Ga O O O O O Zr Zr O O Ga O O O Zr O O Ga Ga O", "tags": "1001000100101011101011011101100011011110001100100000001011101111101100002221211212211121211222111111121212112122211111221221121112222212212221221111111111111111111111", "positions_angstrom": [[5.175, 4.353, 10.983], [7.977, 2.748, 6.897], [0.426, 9.484, 7.479], [10.217, 9.441, 12.422], [2.584, 2.646, 5.769], [4.185, 0.449, 6.23], [9.515, 9.741, 5.292], [1.831, 5.579, 10.065], [2.039, 4.202, 7.795], [7.746, 1.691, 8.092], [0.424, 1.685, 12.262], [6.371, 1.012, 7.635], [2.665, 1.087, 9.413], [0.568, 9.525, 5.852], [9.597, 5.587, 16.192], [5.385, 5.328, 9.683], [2.098, 5.399, 11.676], [9.56, 9.828, 8.267], [6.568, 10.375, 10.283], [1.297, 8.131, 5.355], [2.906, 0.96, 12.217], [4.284, 0.965, 9.478], [8.597, 4.931, 5.655], [2.314, 8.754, 12.368], [7.663, 2.354, 9.536], [6.18, 4.182, 12.277], [0.085, 3.268, 6.267], [9.964, 7.299, 14.306], [6.883, 10.222, 15.009], [8.351, 9.051, 7.511], [9.152, 0.88, 8.097], [5.559, 10.349, 6.888], [5.094, 8.61, 13.602], [0.838, 6.131, 12.487], [2.138, 6.81, 7.531], [2.071, 2.369, 10.183], [9.554, 9.306, 9.811], [7.085, 7.682, 15.132], [7.18, 5.521, 12.265], [9.245, 4.48, 8.239], [2.243, 1.184, 7.921], [7.773, 6.522, 7.606], [7.379, 6.689, 11.156], [2.887, 9.936, 11.465], [9.147, 3.828, 6.731], [1.614, 5.299, 5.472], [5.113, 4.859, 15.155], [8.038, 7.598, 5.27], [1.598, 0.23, 5.519], [6.657, 4.666, 8.866], [1.607, 3.85, 6.277], [4.051, 5.562, 8.789], [10.165, 6.702, 6.635], [6.602, 9.758, 5.748], [8.945, 9.322, 11.284], [1.216, 6.734, 6.196], [5.447, 4.274, 13.708], [1.99, 10.281, 10.136], [5.129, 10.049, 9.636], [2.69, 1.112, 6.352], [5.989, 8.877, 14.917], [4.956, 8.92, 16.24], [9.887, 0.592, 12.81], [5.994, 6.761, 10.289], [1.904, 2.233, 11.786], [8.066, 5.465, 8.787], [6.832, 2.715, 12.233], [8.584, 0.413, 11.744], [8.619, 6.443, 6.233], [5.19, 9.317, 8.12], [2.451, 5.576, 8.543], [8.099, 9.102, 5.899], [5.49, 3.904, 21.913], [4.021, 7.404, 23.3], [2.725, 2.157, 23.675], [6.416, 5.101, 16.142], [5.167, 9.154, 23.726], [6.929, 5.741, 20.009], [9.545, 5.738, 19.961], [8.02, 3.905, 21.723], [9.352, 0.506, 18.023], [6.607, 5.654, 22.204], [1.356, 2.157, 22.201], [1.626, 2.184, 20.074], [9.708, 2.3, 16.392], [2.104, 5.91, 16.973], [1.358, 9.156, 22.198], [0.543, 5.66, 18.317], [10.419, 2.154, 23.727], [2.741, 0.326, 19.584], [10.008, 7.396, 18.109], [2.726, 9.158, 23.673], [2.724, 5.66, 23.674], [4.021, 0.404, 23.303], [8.493, 4.014, 19.765], [4.754, 4.236, 18.764], [2.96, 3.695, 19.568], [4.182, 3.79, 15.976], [7.287, 3.957, 18.162], [4.3, 6.259, 15.02], [5.683, 8.947, 18.252], [2.771, 7.406, 21.716], [1.853, 8.583, 17.319], [5.166, 5.653, 23.726], [1.465, 0.594, 17.99], [7.975, 5.657, 23.68], [4.179, 9.596, 19.166], [5.866, 2.341, 18.198], [0.24, 3.906, 21.914], [9.327, 9.233, 19.784], [0.242, 7.406, 21.913], [10.419, 9.156, 23.726], [9.272, 7.405, 23.306], [6.655, 0.313, 18.071], [9.368, 2.162, 19.836], [6.003, 5.684, 18.158], [3.439, 6.131, 12.167], [0.284, 9.37, 18.24], [4.02, 3.903, 23.304], [8.021, 0.405, 21.721], [1.404, 9.361, 20.004], [7.977, 2.157, 23.681], [8.022, 7.404, 21.722], [0.18, 2.14, 18.233], [1.757, 5.352, 19.862], [6.608, 2.156, 22.206], [4.622, 7.086, 17.994], [4.044, 1.871, 18.958], [6.84, 9.058, 20.022], [2.77, 0.406, 21.717], [5.493, 0.406, 21.914], [9.273, 0.404, 23.304], [0.242, 0.405, 21.91], [1.356, 5.657, 22.2], [3.184, 7.562, 16.446], [5.167, 2.154, 23.73], [6.609, 9.155, 22.203], [8.096, 0.386, 19.633], [5.495, 7.404, 21.913], [9.271, 3.905, 23.307], [7.976, 9.158, 23.679], [8.443, 7.437, 19.683], [2.768, 3.906, 21.719], [10.418, 5.656, 23.728], [8.38, 3.797, 16.225], [9.45, 0.768, 14.289], [2.445, 4.215, 16.217], [7.336, 7.403, 17.918], [7.941, 8.137, 11.688], [4.269, 9.328, 10.833], [9.836, 4.06, 18.167], [2.287, 7.734, 14.6], [10.317, 5.196, 14.188], [8.81, 7.497, 16.039], [9.474, 9.304, 16.354], [8.762, 4.029, 14.276], [7.114, 1.485, 10.979], [1.257, 4.146, 14.893], [7.025, 2.213, 16.387], [6.793, 2.146, 19.987], [8.396, 0.601, 16.002], [8.549, 6.164, 10.155], [2.039, 3.807, 12.199], [3.758, 7.39, 13.426], [0.904, 7.958, 13.318], [1.836, 3.49, 17.833]]}, "structure_after_r2SCAN": {"cell_angstrom": [10.5, 10.5, 29.0], "elements": "O O O O O O O O O Si O O Si Si O Si Si Si O O O O O O O Si O O O O O Si O O O O O O O O O O Si Si Si O Si O O O Si O O O Si Si O O Si Si Si O Si O Si Si O O Si O Si Si O Hf O O O O O O O Hf Hf O O O Hf Hf O Hf O O O Hf Hf O Hf O O O Hf O O O O O O Hf O O O O Hf O O Hf O Hf Hf O O O O Hf O Hf O O O O O Hf O Hf Hf O Hf Hf O Hf O Hf O O Zr O Ga O O O O O Zr Zr O O Ga O O O Zr O O Ga Ga O", "tags": "1001000100101011101011011101100011011110001100100000001011101111101100002221211212211121211222111111121212112122211111221221121112222212212221221111111111111111111111", "positions_angstrom": [[5.151, 4.341, 10.976], [7.977, 2.748, 6.897], [0.426, 9.484, 7.479], [10.136, 9.4, 12.431], [2.584, 2.646, 5.769], [4.185, 0.449, 6.23], [9.515, 9.741, 5.292], [1.798, 5.548, 10.055], [2.039, 4.202, 7.795], [7.746, 1.691, 8.092], [0.348, 1.637, 12.338], [6.371, 1.012, 7.635], [2.615, 1.035, 9.422], [0.568, 9.525, 5.852], [9.419, 5.506, 16.2], [5.377, 5.314, 9.681], [2.003, 5.335, 11.674], [9.56, 9.828, 8.267], [6.52, 10.358, 10.298], [1.297, 8.131, 5.355], [2.807, 0.87, 12.209], [4.236, 0.935, 9.514], [8.597, 4.931, 5.655], [2.216, 8.658, 12.326], [7.651, 2.337, 9.543], [6.126, 4.17, 12.291], [0.085, 3.268, 6.267], [9.82, 7.233, 14.314], [6.678, 10.179, 15.006], [8.351, 9.051, 7.511], [9.152, 0.88, 8.097], [5.559, 10.349, 6.888], [4.919, 8.569, 13.599], [0.717, 6.052, 12.474], [2.138, 6.81, 7.531], [1.952, 2.278, 10.197], [9.521, 9.298, 9.811], [6.894, 7.628, 15.129], [7.135, 5.506, 12.282], [9.245, 4.48, 8.239], [2.243, 1.184, 7.921], [7.773, 6.522, 7.606], [7.343, 6.668, 11.166], [2.817, 9.849, 11.446], [9.147, 3.828, 6.731], [1.614, 5.299, 5.472], [4.94, 4.812, 15.145], [8.038, 7.598, 5.27], [1.598, 0.23, 5.519], [6.657, 4.666, 8.866], [1.607, 3.85, 6.277], [4.051, 5.562, 8.789], [10.165, 6.702, 6.635], [6.602, 9.758, 5.748], [8.881, 9.312, 11.27], [1.216, 6.734, 6.196], [5.346, 4.261, 13.701], [1.95, 10.201, 10.098], [5.086, 10.02, 9.649], [2.69, 1.112, 6.352], [5.798, 8.828, 14.921], [4.758, 8.856, 16.238], [9.795, 0.543, 12.848], [5.969, 6.747, 10.292], [1.816, 2.161, 11.803], [8.066, 5.465, 8.787], [6.785, 2.705, 12.243], [8.53, 0.396, 11.738], [8.619, 6.443, 6.233], [5.19, 9.317, 8.12], [2.451, 5.576, 8.543], [8.099, 9.102, 5.899], [5.221, 3.822, 21.914], [3.752, 7.323, 23.301], [2.456, 2.076, 23.676], [6.234, 5.045, 16.142], [4.898, 9.072, 23.727], [6.675, 5.664, 20.012], [9.302, 5.663, 19.965], [7.751, 3.824, 21.724], [9.126, 0.434, 18.034], [6.338, 5.572, 22.205], [1.087, 2.076, 22.201], [1.366, 2.113, 20.07], [9.492, 2.234, 16.395], [1.901, 5.838, 16.976], [1.088, 9.074, 22.199], [0.305, 5.581, 18.3], [10.149, 2.072, 23.728], [2.497, 0.258, 19.586], [9.767, 7.315, 18.107], [2.457, 9.077, 23.674], [2.455, 5.579, 23.675], [3.751, 0.323, 23.304], [8.248, 3.941, 19.774], [4.5, 4.176, 18.757], [2.712, 3.624, 19.567], [4.005, 3.733, 15.952], [7.046, 3.881, 18.172], [4.112, 6.202, 15.03], [5.453, 8.877, 18.255], [2.501, 7.324, 21.717], [1.608, 8.5, 17.295], [4.896, 5.572, 23.727], [1.233, 0.515, 17.994], [7.706, 5.576, 23.68], [3.932, 9.535, 19.138], [5.62, 2.272, 18.196], [-0.029, 3.825, 21.915], [9.075, 9.156, 19.787], [-0.028, 7.325, 21.914], [10.15, 9.074, 23.727], [9.002, 7.324, 23.307], [6.43, 0.238, 18.072], [9.111, 2.081, 19.844], [5.77, 5.612, 18.154], [3.334, 6.056, 12.193], [0.052, 9.29, 18.244], [3.75, 3.822, 23.305], [7.752, 0.324, 21.722], [1.159, 9.288, 20.0], [7.708, 2.076, 23.682], [7.753, 7.323, 21.722], [-0.056, 2.064, 18.245], [1.496, 5.267, 19.86], [6.339, 2.075, 22.207], [4.394, 7.022, 18.006], [3.792, 1.808, 18.958], [6.583, 8.975, 20.027], [2.501, 0.325, 21.718], [5.223, 0.325, 21.915], [9.004, 0.323, 23.305], [-0.027, 0.324, 21.911], [1.086, 5.576, 22.201], [2.973, 7.501, 16.451], [4.898, 2.073, 23.731], [6.339, 9.074, 22.204], [7.853, 0.311, 19.633], [5.225, 7.323, 21.914], [9.001, 3.824, 23.308], [7.707, 9.077, 23.68], [8.203, 7.356, 19.689], [2.499, 3.825, 21.72], [10.148, 5.575, 23.729], [8.164, 3.733, 16.224], [9.301, 0.669, 14.313], [2.263, 4.15, 16.216], [7.104, 7.319, 17.924], [7.892, 8.12, 11.687], [4.217, 9.269, 10.82], [9.602, 3.98, 18.19], [2.114, 7.687, 14.593], [10.146, 5.131, 14.188], [8.613, 7.42, 16.029], [9.231, 9.229, 16.367], [8.583, 3.967, 14.294], [7.053, 1.481, 10.975], [1.095, 4.095, 14.868], [6.818, 2.144, 16.399], [6.527, 2.068, 19.99], [8.19, 0.536, 16.006], [8.524, 6.15, 10.169], [1.968, 3.74, 12.186], [3.595, 7.347, 13.424], [0.767, 7.88, 13.29], [1.606, 3.427, 17.821]]}, "run_times": ["melt and quench of 2 cells with the learned potential PET-MAD, 64 runs (166 atoms): 2,154 to 4,766 s each on 4 vCPUs (AMD EPYC, Intel Xeon).", "r²SCAN relaxation, 128 runs (166 atoms): 99 to 749 s each on 16 vCPUs (AMD EPYC, Intel Xeon).", "HSE06 single point, 4 runs (166 atoms): 464 to 892 s each on 16 vCPUs (AMD EPYC, Intel Xeon)."]}